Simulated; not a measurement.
{"formula": "MoP", "space_group": "P-6m2", "property": "dilute substitutional solute", "of": {"solute": "Ti"}, "method": {"name": "r²SCAN supercell, relaxed in a fixed cell and corrected for its strain", "program": "dft", "known_error": "In pure non-magnetic metals, plain r²SCAN missed 22 measured heats of solution by 0.13 eV on average and up to 0.5, 32 changes of volume by 0.6 Å³ and up to 3.8, with transition metals' the worst, and 18 bindings with a vacancy by 0.07 eV and up to 0.2, and all three heats at saturation were 0.3 to 0.7 eV too high; no compound was checked."}, "notes": ["One atom of Ti took the place of one of Mo or P in a supercell of 54 atoms that repeats every 9.5 Å, and the atoms were relaxed in the fixed cell. Each of two unlike sites was calculated.", "No site between the atoms was calculated. Each relaxation kept its starting symmetry, so a lower form with less would have been missed. Zero-point motion and the entropy of vibrations are left out."], "values": {"replaces": "Mo", "heat_of_solution_from_its_element_eV": -2.13, "chemical_potential_of_the_replaced_atom_for_that_heat_from_its_element_eV": -1.16, "heat_of_solution_at_saturation_eV": 0.24, "change_of_volume_Å3_per_solute_atom": 1.3, "strongest_binding_with_a_neighbouring_vacancy_that_is_not_rare_at_that_chemical_potential_eV": 0.1, "that_vacancy_is_of": "Mo"}, "structure": {"cell": {"a": 3.235, "c": 3.182}, "sites": [["Mo", "1a", 0, 0, 0], ["P", "1d", "1/3", "2/3", 0.5]], "relaxed_in": "r²SCAN", "starting_structure": "a measured one from the Crystallography Open Database"}, "ground_state": {"method": "r²SCAN", "program": "dft", "energy_above_hull_meV_per_atom": 0, "magnetic_order": "none"}, "notes_on_the_results": {"notes": ["Its heat of solution on Mo is −2.13 eV, counted from ω-Ti (space group P6/mmm, lower in r²SCAN than its usual form), so dissolving it gives off heat. That is for the growth of the host that favours the solute most, with a chemical potential, counted from the element at 0 K, of −1.16 eV for Mo, in equilibrium with solid MoP₂ from the Materials Project. It would be 1.91 eV on P, in the growth that favours each. So those differences aren't site preferences. In a growth in which the host is poorest in Mo, the Ti prefers the site of Mo to that of P by 5.20 eV. In a growth in which the host is poorest in P, the Ti prefers the site of Mo to that of P by 2.88 eV. At saturation the heat on Mo is 0.24 eV, with chemical potentials, counted from the elements at 0 K, of −1.56 eV for Ti and −0.35 eV for Mo, in equilibrium with solid TiP from the Materials Project. The higher that is, the less dissolves.", "Relaxing moves the nearest atoms: 6 P by under 0.01 Å on average. By the cell's stress and the host's bulk modulus, each atom of Ti would swell the crystal by 1.3 Å³, or 9% of a mean atom's volume. The Ti has next to no moment.", "Its binding energy with a vacancy of Mo at 3.23 Å is 0.10 eV, so they attract. There the Ti, which is on Mo, hardly moves towards the empty site or away. With other neighbours it is −0.05 eV for P at 2.45 Å and −0.16 eV for Mo at 3.18 Å. Each is counted from the solute and the vacancy in cells of their own, with every cell corrected for its strain. A lone vacancy takes 1.27 eV on Mo and 2.91 eV on P, in the growth for which the heat of solution is given. A kind that takes over 0.3 eV more than the cheapest is rare, and its binding doesn't count."]}, "run_times": {"this_property": ["Choice of a supercell: 3 s on 16 vCPUs (AMD EPYC).", "r²SCAN single point, 3 runs (2 atoms, 18×18×18 k-mesh): 6 to 9 s each on 4 vCPUs (AMD EPYC), summing to 21 s.", "r²SCAN single point, 17 runs: from 36 s (54 atoms, 3×3×3 k-mesh, spin-polarised) to 3.3 min (53 atoms, 6×6×6 k-mesh) on 16 vCPUs (AMD EPYC), summing to 20 min.", "r²SCAN relaxation in a fixed cell, 14 runs (3×3×3 k-mesh): from 23 s (54 atoms, 4 steps) to 49 s (53 atoms, 5 steps) on 16 vCPUs (AMD EPYC), summing to 7.5 min.", "Together these used 7.3 vCPU-hours.", "Its runs, timed or not, include those on the perfect crystal, but not any shared ones behind its elements' energies and its competing phases."]}}